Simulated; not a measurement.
{"formula": "Fe2Rh3Ir3", "space_group": "Pmmm", "property": "relaxed structure and formation energy", "method": {"name": "r²SCAN", "program": "dft", "known_error": "On magnetic metals in our tests, it missed measured formation enthalpies by 0.08 eV per atom and volumes by 2% on average. Its competing phases and elements may have used any of our builds. Put on one zero, their energies agreed within 0.13 meV per atom in nine of ten, but about one magnetic run in fifty ended in another state."}, "notes": ["A learned potential took the relaxation's first steps, and DFT finished it. No distortion of lower symmetry was looked for, except any that an order of spins or orbitals brings, so the crystal may be unstable against one.", "The values with spin–orbit coupling rest on a further run, with no atom moved and the spins started along c. All the others leave it out.", "The hull is built from a list of measured and predicted phases of these elements, in the same method. Most of those were relaxed by a learned potential and then loosely by DFT, which in a few left the potential's cell as it was.", "In our tests the cohesive energies of 22 transition metals missed by 0.4 eV per atom on average, and a compound carries its elements' errors in proportion.", "The states at the Fermi level are averaged over about 0.1 eV.", "A label such as Rh1 counts that element's sites, in the structure's order.", "The formation energy is relative to ferromagnetic bcc Fe, fcc Rh and fcc Ir.", "Our list of phases has no other structure of this formula, so none was compared.", "r²SCAN puts the magnetic metals Cr, Fe and Co too low in energy beside many of their compounds, so one that has been made can seem unstable, most of all where that element is among its competing phases. In our tests, the formation energies of CoSb, Co₂P, Zr₂Co, HfCo₂, FeGe, FeSi and Cr₃Si lay about 0.1 to 0.2 eV per atom above measured ones, but those of Pt's alloys with Cr or Fe (CrPt₃, FePt, FePt₃ and Fe₃Pt) lay about as far below.", "r²SCAN can give a metal moments that are too large, or that the real one lacks, and can choose the wrong order."], "values": {"formation_energy_eV_per_atom": -0.099, "energy_above_hull_meV_per_atom": 31, "cohesive_energy_eV_per_atom": 5.98, "band_gap_eV": 0.0, "states_at_fermi_level_per_eV_per_atom": 0.85, "unenhanced_sommerfeld_coefficient_mJ_per_K2_per_mol_of_atoms": 2.01, "density_g_per_cm3": 15.22, "volume_Å3_per_atom": 13.6, "magnetic_order": "antiferromagnetic", "kind_of_order_is_decided_in_this_method": true, "net_moment_μB_per_formula_unit": 0.0, "formation_energy_with_spin_orbit_eV_per_atom": -0.105, "band_gap_with_spin_orbit_eV": 0.0, "states_at_fermi_level_with_spin_orbit_per_eV_per_atom": 0.86, "dimensions_of_bonding": 3, "is_polar": false, "nearest_neighbours_Å": {"Fe–Ir": 2.67, "Rh–Rh": 2.67, "Ir–Ir": 2.68}, "neighbours": {"Fe": "6 Ir (2 at 2.67 and 4 at 2.68 Å) and 6 Rh at 2.68 Å [cuboctahedron]", "Rh1": "4 Rh at 2.67 Å, 4 Ir at 2.68 Å and 4 Fe at 2.68 Å [cuboctahedron]", "Rh2": "2 Rh at 2.67 Å, 6 Ir at 2.68 Å and 4 Fe at 2.68 Å [cuboctahedron]", "Ir1": "4 Fe at 2.67 Å and 8 Rh at 2.68 Å [cuboctahedron]", "Ir2": "4 Fe at 2.68 Å, 4 Ir at 2.68 Å and 4 Rh at 2.68 Å [cuboctahedron]", "Ir3": "4 Ir at 2.68 Å, 4 Rh at 2.68 Å and 4 Fe at 2.68 Å [cuboctahedron]"}, "shortest_distances_of_other_pairs_Å": {"Fe–Fe": 3.78}, "lowest_mixture_of_other_formulas": [{"formula": "FeRh", "space_group": "Pm-3m", "share_of_atoms": 0.472, "formation_energy_eV_per_atom": -0.235, "structure_is_from": "the Materials Project"}, {"formula": "RhIr2", "space_group": "Immm", "share_of_atoms": 0.417, "formation_energy_eV_per_atom": -0.027, "structure_is_from": "Alexandria"}, {"formula": "FeIr7", "space_group": "Fm-3m", "share_of_atoms": 0.111, "formation_energy_eV_per_atom": -0.071, "structure_is_from": "Alexandria"}], "energy_above_that_mixture_meV_per_atom": 31}, "structure": {"cell": {"a": 3.782, "b": 3.797, "c": 7.576}, "sites": [["Fe", "2q", 0, 0, 0.2496], ["Rh", "1e", 0, 0.5, 0], ["Rh", "2t", 0.5, 0.5, 0.2493], ["Ir", "1b", 0.5, 0, 0], ["Ir", "1d", 0.5, 0, 0.5], ["Ir", "1g", 0, 0.5, 0.5]], "relaxed_in": "r²SCAN", "before_relaxation": {"source": "a calculated one from the Alexandria database", "space_group": "Pmmm", "cell": {"a": 3.812, "b": 3.819, "c": 7.643}, "sites": [["Fe", "2q", 0, 0, 0.25], ["Rh", "1e", 0, 0.5, 0], ["Rh", "2t", 0.5, 0.5, 0.2498], ["Ir", "1b", 0.5, 0, 0], ["Ir", "1d", 0.5, 0, 0.5], ["Ir", "1g", 0, 0.5, 0.5]]}}, "run_times": {"relaxation_and_ground_state": ["The learned potential PET-OMat, first guess at the structure, which DFT may not use (8 atoms): 7 s on 4 vCPUs (AMD EPYC).", "r²SCAN single point, 8 runs (8 atoms): from 11 s (72 k-points, spin-polarised) to 29 s (448 k-points, spin-polarised, light settings) on 4 vCPUs (AMD EPYC), summing to 2.6 min.", "r²SCAN single point, 22 runs (spin-polarised): from 8 s (16 atoms, 243 k-points, light settings) to 40 s (32 atoms, 112 k-points, light settings) on 16 vCPUs (AMD EPYC), summing to 6.6 min.", "r²SCAN relaxation, 7 runs (spin-polarised): from 17 s (8 atoms, 392 k-points, 5 steps) to 41 s (16 atoms, 400 k-points, 4 steps) on 16 vCPUs (AMD EPYC), summing to 3.1 min.", "r²SCAN single point with band energies (16 atoms, 400 k-points, bands at 164 k-points, spin-polarised): 47 s on 16 vCPUs (AMD EPYC).", "r²SCAN single point with density of states (16 atoms, 80 k-points, 640-point k-mesh for the density of states, spin-polarised): 26 s on 16 vCPUs (AMD EPYC).", "r²SCAN+SOC single point with density of states (16 atoms, 80 k-points, 640-point k-mesh for the density of states): 73 s on 16 vCPUs (AMD EPYC).", "Together these used 3.4 vCPU-hours."]}}